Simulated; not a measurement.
{"formula": "TlBiS2", "space_group": "R-3m", "property": "the band gap in the modified Becke–Johnson potential, a semilocal stand-in for a hybrid", "method": {"name": "the mBJ potential, starting from the crystal as relaxed in r²SCAN+rVV10", "program": "VASP 6.6.1", "run_in": "mBJ", "in_general": "Tran and Blaha's potential (2009) is made for gaps. It is self-consistent on the ground state's structure and magnetic order, without spin–orbit coupling. In our tests against measured gaps, it erred by 0.2 eV without bias for 29 common s–p semiconductors, where r²SCAN was 0.55 too low. mBJ averaged 0.7 too low for wide-gap insulators, 0.4 for empty d shells and 1.3 for copper(I). Open d shells can be far off. VASP gives the potential and its levels, and our own scripts find the band edges.", "caveats": ["The authors of mBJ fitted its two parameters to the measured band gaps of 23 solids, and this crystal may have been among them."]}, "structure": {"cell": {"a": 4.095, "c": 22.098}, "sites": [["Tl", "3a", 0, 0, 0], ["Bi", "3b", 0, 0, 0.5], ["S", "6c", 0, 0, 0.2376]], "relaxed_in": "r²SCAN+rVV10", "starting_structure": "a measured one from the Crystallography Open Database"}, "values": {"band_gap_in_mBJ_in_eV": 0.96, "excess_of_the_least_direct_gap_over_the_band_gap_in_mBJ_in_eV": 0}, "notes_on_the_results": {"notes": ["Band gap in mBJ, by VASP, on the structure that r²SCAN+rVV10 gave: 0.96 eV, direct, at Γ.", "The potential's strength c, which follows from the cell's mean of |∇ρ|/ρ, is 1.25. Becke and Johnson's own potential has c = 1.", "Band gap in r²SCAN+rVV10 itself, by our DFT code in the ground state: 0.60 eV, direct, at Γ."]}, "run_times": {"this_calculation": ["VASP, mBJ ground state and band-edge search (4 atoms, 196 k-points): 97 s on 16 vCPUs (AMD EPYC)."]}}